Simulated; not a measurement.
{"material": "TiAl(101) on Al-ended Ti₂AlN(0001) (211 MAX structure)", "family": "metal films on conducting carbides and nitrides", "design": {"metal": "TiAl(101)", "substrate": "Ti2AlN(0001):Al"}, "interface": "TiAl(101) on Al-ended Ti₂AlN(0001) (211 MAX structure)", "metal_structure": "L1₀", "model": "A clean film on a clean face, at 0 K. It is strained to a common cell with at least six of its atoms to a layer, and never to a smaller one or a multiple of that, even where the two lattices match, so it usually meets the face at many different sites. The work of adhesion is the work to part them, or twice the metal's surface energy if that is less. The contact angle follows from it by the Young–Dupré equation.", "method": "r²SCAN+rVV10 with PAW at 450 eV, in the DFT code. The learned potential PET-MAD searched for the face's reconstruction and the film's placing, and DFT relaxed the lowest that it found, with the ceramic's lower half held and the film's outer layers rigid. There is no dipole correction. Each material's crystal and surface energy, and an insulator's band edges, were calculated once beforehand, and aren't among this design's timed runs.", "check_against_measurements": {"summary": "The work of adhesion was compared with published wetting, mostly read at second hand (Samsonov 1980, Xiao 1996, Nicholas 1998, Frage 2002, and others). Nearly all is of liquid drops, whose works were divided by 0.78, the median ratio of the liquids' measured tensions to the calculated surface energies. Only six pairs on these crystals were scored, too few for a verdict. Changes between Ag, Cu, Co and Ni on TiN were 0.89 J/m² off, against 1.68 for predicting none. The one change of substrate was 2.7 J/m² off, against a single doubtful angle for Co on ZrN, so the least change is supported only for a change of metal. On TiN and TiC, Ag, Cu, Co and Sn came out 0.5 to 1.2 J/m² too high. Pairs that reacted in the laboratory or were disputed were left out, though some are allowed here, such as Co on TiC. The angle was not scored, and the height is unchecked. Those six are all on the rock salt structure. Two that were found later, Cu on Mo₂C and Ag on Ti₂SnC, were missed by 0.1 and 0.2 J/m². The second was calculated to wet fully, so its value is just twice silver's surface energy. The other structures are unchecked, as are films of Sb, Bi and compounds.", "properties": {"work of adhesion": {"bar": "missed, with an error in a change of 1.30 J/m² where at most 0.45 was allowed, on 4 independent changes where 8 were needed", "least_change_taken_as_resolved": "1.5 J/m²"}}}, "known_limit": "The work to part is the strained film's, while the metal's surface energy is the unstrained one. The contact angle, the cap on the work of adhesion and any interface energy therefore mix the two, and may be biased where the strain changes the film's area by over 5%, as it does in this cell. The size of that bias wasn't calculated.", "warnings": ["This face's ending names its highest atoms, or an ionic crystal's highest cation, which needn't make up its whole outer plane.", "The film is perfectly ordered, and none of its elements is let gather at a face. Its contact angle is only formal."], "work_of_adhesion_J_per_m2": 3.01, "work_to_part_J_per_m2": 3.01, "work_to_part_before_sides_relax_J_per_m2": 3.23, "work_to_part_by_PET_MAD_J_per_m2": 2.66, "given_back_as_sides_relax_J_per_m2": {"film": 0.12, "ceramic": 0.11}, "contact_angle_degrees": 62, "metal_surface_energy_J_per_m2": 2.05, "ceramic_surface_energy_mean_of_both_faces_J_per_m2": 2.55, "first_layer_above_highest_ceramic_atom_angstrom": 2.31, "first_layer_to_nearest_ceramic_atom": {"Al–Al": {"least_angstrom": 2.59, "mean_angstrom": 2.67, "film_atoms": 7, "film_atoms_near_the_least": 7, "near_means_within_angstrom": 0.35}, "Al–Ti": {"least_angstrom": 4.6, "mean_angstrom": 4.73, "film_atoms": 7, "film_atoms_near_the_least": 7, "near_means_within_angstrom": 0.35}, "Al–N": {"least_angstrom": 5.73, "mean_angstrom": 5.87, "film_atoms": 7, "film_atoms_near_the_least": 7, "near_means_within_angstrom": 0.35}, "Ti–Al": {"least_angstrom": 2.62, "mean_angstrom": 2.71, "film_atoms": 7, "film_atoms_near_the_least": 7, "near_means_within_angstrom": 0.35}, "Ti–Ti": {"least_angstrom": 4.56, "mean_angstrom": 4.67, "film_atoms": 7, "film_atoms_near_the_least": 7, "near_means_within_angstrom": 0.35}, "Ti–N": {"least_angstrom": 5.72, "mean_angstrom": 5.82, "film_atoms": 7, "film_atoms_near_the_least": 7, "near_means_within_angstrom": 0.35}}, "in_the_top_angstrom_of_a_cell_of_the_bare_face": "1 Al", "area_angstrom2": 107.0, "film_principal_strains": [0.0587, 0.0432], "angle_as_laid_between_film_shortest_in_plane_bond_and_face_shortest_repeat_degrees": 21.8, "k_mesh": [3, 2, 1], "crystals": ["Ti₂AlN is indexed in P63/mmc, with a = 2.971 Å, c = 13.601 Å, as DFT relaxed it. It started from the Materials Project's entry mp-4978, which PET-MAD relaxed first.", "TiAl is indexed in P4/mmm, with a = 2.806 Å, c = 4.057 Å, as DFT relaxed it. It started from the Materials Project's entry mp-1953, which PET-MAD relaxed first."], "structure_relaxed_by_PET_MAD": {"cell_angstrom": [[5.942, 5.146, 0.0], [-8.913, 10.292, 0.0], [0.0, 0.0, 31.519]], "elements": ["Al", "Al", "Al", "Al", "Al", "Al", "Al", "Al", "Al", "Al", "Al", "Al", "Al", "Al", "Ti", "Ti", "Ti", "Ti", "Ti", "Ti", "Ti", "Ti", "Ti", "Ti", "Ti", "Ti", "Ti", "Ti", "N", "N", "N", "N", "N", "N", "N", "N", "N", "N", "N", "N", "N", "N", "Ti", "Ti", "Ti", "Ti", "Ti", "Ti", "Ti", "Ti", "Ti", "Ti", "Ti", "Ti", "Ti", "Ti", "Al", "Al", "Al", "Al", "Al", "Al", "Al", "Al", "Al", "Al", "Al", "Al", "Al", "Al", "Ti", "Ti", "Ti", "Ti", "Ti", "Ti", "Ti", "Ti", "Ti", "Ti", "Ti", "Ti", "Ti", "Ti", "N", "N", "N", "N", "N", "N", "N", "N", "N", "N", "N", "N", "N", "N", "Ti", "Ti", "Ti", "Ti", "Ti", "Ti", "Ti", "Ti", "Ti", "Ti", "Ti", "Ti", "Ti", "Ti", "Ti", "Ti", "Ti", "Ti", "Ti", "Ti", "Ti", "Al", "Al", "Al", "Al", "Al", "Al", "Al", "Ti", "Ti", "Ti", "Ti", "Ti", "Ti", "Ti", "Al", "Al", "Al", "Al", "Al", "Al", "Al", "Ti", "Ti", "Ti", "Ti", "Ti", "Ti", "Ti", "Al", "Al", "Al", "Al", "Al", "Al", "Al", "Ti", "Ti", "Ti", "Ti", "Ti", "Ti", "Ti", "Al", "Al", "Al", "Al", "Al", "Al", "Al"], "positions_angstrom": [[-6.133, 8.323, 16.823], [-4.425, 11.023, 16.845], [-4.473, 6.01, 16.817], [-3.047, 8.61, 16.873], [-1.446, 10.964, 16.871], [-2.831, 3.521, 16.872], [-1.552, 6.293, 16.77], [0.219, 8.62, 16.738], [4.574, 6.039, 16.871], [-0.092, 3.478, 16.867], [1.317, 5.871, 16.833], [-3.272, 13.685, 16.874], [-7.13, 11.048, 16.896], [2.89, 3.456, 16.87], [-4.484, 9.398, 14.612], [-2.965, 11.983, 14.649], [-2.998, 6.88, 14.58], [-1.482, 9.395, 14.591], [-5.96, 6.805, 14.587], [-1.473, 4.338, 14.576], [0.015, 6.883, 14.543], [1.524, 9.444, 14.579], [0.015, 1.728, 14.634], [1.472, 4.292, 14.613], [2.965, 6.891, 14.629], [-7.457, 9.415, 14.632], [-5.917, 12.013, 14.618], [4.434, 4.321, 14.61], [-5.957, 10.282, 13.457], [-4.451, 12.865, 13.454], [-4.481, 7.71, 13.415], [-2.986, 10.277, 13.455], [-1.499, 12.853, 13.448], [-2.963, 5.161, 13.404], [-1.491, 7.716, 13.395], [-0.003, 10.272, 13.409], [-1.476, 2.585, 13.455], [0.007, 5.157, 13.405], [1.499, 7.729, 13.405], [-0.003, 0.005, 13.458], [1.493, 2.572, 13.454], [2.966, 5.161, 13.445], [-5.961, 8.572, 12.277], [-4.465, 11.142, 12.286], [-4.464, 6.001, 12.251], [-2.985, 8.58, 12.26], [-1.506, 11.142, 12.272], [-2.955, 3.427, 12.261], [-1.486, 6.006, 12.248], [0.002, 8.58, 12.247], [4.461, 6.01, 12.286], [0.007, 3.423, 12.273], [1.502, 6.002, 12.263], [-2.981, 13.716, 12.288], [-7.43, 11.146, 12.29], [2.972, 3.428, 12.281], [-4.456, 9.434, 10.035], [-2.971, 12.007, 10.035], [-2.971, 6.861, 10.035], [-1.485, 9.434, 10.035], [-5.942, 6.861, 10.035], [-1.485, 4.288, 10.035], [0.0, 6.861, 10.035], [1.486, 9.434, 10.035], [0.0, 1.715, 10.035], [1.486, 4.288, 10.035], [2.971, 6.861, 10.035], [-7.427, 9.434, 10.035], [-5.942, 12.007, 10.035], [4.456, 4.288, 10.035], [-5.944, 8.578, 7.791], [-4.458, 11.151, 7.791], [-4.458, 6.005, 7.791], [-2.973, 8.578, 7.791], [-1.487, 11.151, 7.791], [2.969, 8.578, 7.791], [-1.487, 6.005, 7.791], [-0.002, 8.578, 7.791], [4.454, 6.005, 7.791], [-0.002, 3.432, 7.791], [1.484, 6.005, 7.791], [-2.973, 13.724, 7.791], [-7.429, 11.151, 7.791], [2.969, 3.432, 7.791], [-5.944, 10.294, 6.629], [-4.459, 12.866, 6.629], [-4.459, 7.721, 6.629], [-2.973, 10.294, 6.629], [-1.488, 12.866, 6.629], [-2.973, 5.148, 6.629], [-1.488, 7.721, 6.629], [-0.002, 10.294, 6.629], [-1.488, 2.575, 6.629], [-0.002, 5.148, 6.629], [1.483, 7.721, 6.629], [5.94, 5.148, 6.629], [1.483, 2.575, 6.629], [2.969, 5.148, 6.629], [-4.458, 9.436, 5.5], [-2.973, 12.009, 5.5], [-2.973, 6.863, 5.5], [-1.487, 9.436, 5.5], [-0.002, 12.009, 5.5], [-1.487, 4.29, 5.5], [-0.002, 6.863, 5.5], [1.484, 9.436, 5.5], [-0.002, 1.717, 5.5], [1.484, 4.29, 5.5], [2.969, 6.863, 5.5], [-7.429, 9.436, 5.5], [-5.944, 12.009, 5.5], [4.454, 4.29, 5.5], [-0.125, 11.527, 19.168], [0.336, 14.537, 19.152], [0.63, 17.36, 19.13], [-4.47, 17.971, 19.163], [1.128, 20.138, 19.174], [-3.9, 20.806, 19.14], [-3.819, 23.885, 19.124], [3.02, 15.617, 19.168], [3.524, 18.434, 19.286], [-2.171, 16.205, 19.289], [-1.275, 22.121, 19.262], [-1.652, 19.119, 19.191], [-6.894, 19.826, 19.158], [2.569, 12.35, 19.155], [2.297, 17.074, 21.43], [-3.225, 14.861, 21.47], [-2.817, 17.804, 21.44], [-2.005, 23.676, 21.411], [-2.386, 20.71, 21.445], [1.446, 11.171, 21.439], [1.922, 14.113, 21.395], [4.636, 15.254, 21.413], [-0.839, 13.059, 21.443], [-0.452, 15.978, 21.44], [0.369, 21.82, 21.429], [-0.04, 18.892, 21.442], [-5.164, 19.614, 21.408], [-4.712, 22.532, 21.41], [3.942, 16.821, 23.712], [-1.575, 14.616, 23.712], [-1.151, 17.556, 23.712], [-6.244, 18.292, 23.712], [-0.726, 20.497, 23.712], [-5.819, 21.232, 23.712], [3.518, 13.881, 23.712], [6.276, 14.984, 23.712], [0.759, 12.778, 23.712], [1.183, 15.719, 23.712], [-3.91, 16.454, 23.712], [1.608, 18.659, 23.712], [-3.485, 19.394, 23.712], [-3.061, 22.335, 23.712], [-0.352, 11.438, 26.019], [0.073, 14.378, 26.019], [0.497, 17.319, 26.019], [-4.596, 18.054, 26.019], [0.922, 20.259, 26.019], [-4.171, 20.994, 26.019], [-3.747, 23.935, 26.019], [2.832, 15.481, 26.019], [3.256, 18.421, 26.019], [-2.261, 16.216, 26.019], [-1.412, 22.097, 26.019], [-1.837, 19.156, 26.019], [-6.93, 19.891, 26.019], [2.407, 12.54, 26.019]]}, "structure_relaxed_by_DFT": {"cell_angstrom": [[5.942, 5.146, 0.0], [-8.913, 10.292, 0.0], [0.0, 0.0, 31.519]], "elements": ["Al", "Al", "Al", "Al", "Al", "Al", "Al", "Al", "Al", "Al", "Al", "Al", "Al", "Al", "Ti", "Ti", "Ti", "Ti", "Ti", "Ti", "Ti", "Ti", "Ti", "Ti", "Ti", "Ti", "Ti", "Ti", "N", "N", "N", "N", "N", "N", "N", "N", "N", "N", "N", "N", "N", "N", "Ti", "Ti", "Ti", "Ti", "Ti", "Ti", "Ti", "Ti", "Ti", "Ti", "Ti", "Ti", "Ti", "Ti", "Al", "Al", "Al", "Al", "Al", "Al", "Al", "Al", "Al", "Al", "Al", "Al", "Al", "Al", "Ti", "Ti", "Ti", "Ti", "Ti", "Ti", "Ti", "Ti", "Ti", "Ti", "Ti", "Ti", "Ti", "Ti", "N", "N", "N", "N", "N", "N", "N", "N", "N", "N", "N", "N", "N", "N", "Ti", "Ti", "Ti", "Ti", "Ti", "Ti", "Ti", "Ti", "Ti", "Ti", "Ti", "Ti", "Ti", "Ti", "Ti", "Ti", "Ti", "Ti", "Ti", "Ti", "Ti", "Al", "Al", "Al", "Al", "Al", "Al", "Al", "Ti", "Ti", "Ti", "Ti", "Ti", "Ti", "Ti", "Al", "Al", "Al", "Al", "Al", "Al", "Al", "Ti", "Ti", "Ti", "Ti", "Ti", "Ti", "Ti", "Al", "Al", "Al", "Al", "Al", "Al", "Al", "Ti", "Ti", "Ti", "Ti", "Ti", "Ti", "Ti", "Al", "Al", "Al", "Al", "Al", "Al", "Al"], "positions_angstrom": [[-6.209, 8.296, 16.843], [-4.403, 11.032, 16.834], [-4.459, 6.011, 16.814], [-3.084, 8.603, 16.863], [-1.467, 10.962, 16.873], [-2.84, 3.529, 16.849], [-1.547, 6.331, 16.783], [0.221, 8.633, 16.74], [4.583, 6.062, 16.868], [-0.08, 3.504, 16.845], [1.335, 5.889, 16.819], [-3.256, 13.7, 16.848], [-7.133, 11.057, 16.87], [2.888, 3.478, 16.849], [-4.494, 9.408, 14.612], [-2.959, 11.989, 14.642], [-3.005, 6.874, 14.582], [-1.488, 9.395, 14.602], [-5.964, 6.816, 14.58], [-1.478, 4.335, 14.574], [0.005, 6.874, 14.531], [1.512, 9.44, 14.575], [0.025, 1.73, 14.624], [1.481, 4.286, 14.609], [2.966, 6.881, 14.618], [-7.453, 9.426, 14.63], [-5.906, 12.025, 14.618], [4.432, 4.318, 14.602], [-5.954, 10.292, 13.451], [-4.446, 12.871, 13.446], [-4.485, 7.713, 13.421], [-2.984, 10.277, 13.458], [-1.496, 12.858, 13.444], [-2.966, 5.159, 13.41], [-1.498, 7.716, 13.406], [-0.008, 10.271, 13.415], [-1.475, 2.588, 13.458], [0.009, 5.152, 13.41], [1.499, 7.728, 13.416], [-0.004, 0.011, 13.455], [1.501, 2.576, 13.447], [2.967, 5.162, 13.441], [-5.956, 8.577, 12.268], [-4.458, 11.148, 12.279], [-4.462, 6.003, 12.246], [-2.982, 8.58, 12.256], [-1.5, 11.144, 12.262], [-2.961, 3.431, 12.253], [-1.486, 6.007, 12.241], [0.001, 8.577, 12.243], [4.461, 6.018, 12.276], [0.007, 3.432, 12.265], [1.498, 6.008, 12.253], [-2.972, 13.725, 12.278], [-7.427, 11.152, 12.28], [2.973, 3.437, 12.272], [-4.456, 9.434, 10.035], [-2.971, 12.007, 10.035], [-2.971, 6.861, 10.035], [-1.485, 9.434, 10.035], [-5.942, 6.861, 10.035], [-1.485, 4.288, 10.035], [0.0, 6.861, 10.035], [1.486, 9.434, 10.035], [0.0, 1.715, 10.035], [1.486, 4.288, 10.035], [2.971, 6.861, 10.035], [-7.427, 9.434, 10.035], [-5.942, 12.007, 10.035], [4.456, 4.288, 10.035], [-5.944, 8.578, 7.791], [-4.458, 11.151, 7.791], [-4.458, 6.005, 7.791], [-2.973, 8.578, 7.791], [-1.487, 11.151, 7.791], [2.969, 8.578, 7.791], [-1.487, 6.005, 7.791], [-0.002, 8.578, 7.791], [4.454, 6.005, 7.791], [-0.002, 3.432, 7.791], [1.484, 6.005, 7.791], [-2.973, 13.724, 7.791], [-7.429, 11.151, 7.791], [2.969, 3.432, 7.791], [-5.944, 10.294, 6.629], [-4.459, 12.866, 6.629], [-4.459, 7.721, 6.629], [-2.973, 10.294, 6.629], [-1.488, 12.866, 6.629], [-2.973, 5.148, 6.629], [-1.488, 7.721, 6.629], [-0.002, 10.294, 6.629], [-1.488, 2.575, 6.629], [-0.002, 5.148, 6.629], [1.483, 7.721, 6.629], [5.94, 5.148, 6.629], [1.483, 2.575, 6.629], [2.969, 5.148, 6.629], [-4.458, 9.436, 5.5], [-2.973, 12.009, 5.5], [-2.973, 6.863, 5.5], [-1.487, 9.436, 5.5], [-0.002, 12.009, 5.5], [-1.487, 4.29, 5.5], [-0.002, 6.863, 5.5], [1.484, 9.436, 5.5], [-0.002, 1.717, 5.5], [1.484, 4.29, 5.5], [2.969, 6.863, 5.5], [-7.429, 9.436, 5.5], [-5.944, 12.009, 5.5], [4.454, 4.29, 5.5], [-0.094, 11.537, 19.172], [0.446, 14.52, 19.15], [0.603, 17.34, 19.136], [-4.447, 17.975, 19.173], [1.184, 20.096, 19.175], [-3.842, 20.82, 19.163], [-3.801, 23.889, 19.138], [3.052, 15.628, 19.179], [3.544, 18.441, 19.266], [-2.14, 16.173, 19.284], [-1.23, 22.085, 19.266], [-1.643, 19.104, 19.192], [-6.883, 19.802, 19.148], [2.592, 12.33, 19.155], [2.317, 17.082, 21.413], [-3.213, 14.86, 21.477], [-2.792, 17.795, 21.427], [-1.976, 23.653, 21.403], [-2.37, 20.704, 21.452], [1.458, 11.154, 21.443], [1.96, 14.1, 21.384], [4.66, 15.242, 21.408], [-0.823, 13.052, 21.426], [-0.434, 15.966, 21.429], [0.389, 21.804, 21.416], [-0.026, 18.885, 21.433], [-5.142, 19.614, 21.399], [-4.694, 22.517, 21.407], [3.922, 16.82, 23.682], [-1.595, 14.614, 23.682], [-1.171, 17.555, 23.682], [-6.264, 18.29, 23.682], [-0.746, 20.495, 23.682], [-5.84, 21.23, 23.682], [3.498, 13.879, 23.682], [6.256, 14.982, 23.682], [0.739, 12.776, 23.682], [1.163, 15.717, 23.682], [-3.93, 16.452, 23.682], [1.588, 18.657, 23.682], [-3.505, 19.392, 23.682], [-3.081, 22.333, 23.682], [-0.372, 11.436, 25.99], [0.053, 14.376, 25.99], [0.477, 17.317, 25.99], [-4.616, 18.052, 25.99], [0.902, 20.257, 25.99], [-4.191, 20.992, 25.99], [-3.767, 23.933, 25.99], [2.812, 15.479, 25.99], [3.236, 18.419, 25.99], [-2.282, 16.214, 25.99], [-1.433, 22.095, 25.99], [-1.857, 19.154, 25.99], [-6.95, 19.89, 25.99], [2.387, 12.538, 25.99]]}, "run_times": ["search of a film's placings with PET-MAD (168 atoms): 86 s on 16 vCPUs (AMD EPYC).", "r²SCAN+rVV10 relaxation of a slab, 5 runs (56 to 168 atoms): 35 to 386 s each on 16 vCPUs (AMD EPYC, Intel Xeon)."]}